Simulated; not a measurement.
{"formula": "BaNd2CoS5", "space_group": "I4/mcm", "property": "band gap", "method": {"name": "HSE06, without phonons or spin–orbit coupling", "program": "our DFT code", "known_error": "In our tests on 44 magnetic insulators of 3d metals, HSE06 missed the measured gap, mostly an edge of absorption, by 0.7 eV on average, and was usually too wide."}, "notes": ["Real 4f levels can lie within the gap, and absorb light below it.", "HSE06 can open a false gap in a magnetic chalcogenide, pnictide or intermetallic compound of V, Cr, Fe, Co or Ni that is really a metal, or make a real gap far too wide: in one of our tests three times the measured one.", "Coordinates of k are in the reciprocal axes of the conventional cell.", "The remaining notes are on the crystal's structure and ground state.", "Nd is calculated as trivalent, with its 4f electrons held in the core, so their moment and levels are left out. Its PAW file is pslibrary's, regenerated with an added f projector that was set by agreement with VASP.", "r²SCAN can choose the wrong magnetic order, or give one to a crystal that really has none."], "structure": {"cell": {"a": 7.869, "c": 13.562}, "sites": [["Ba", "4a", 0, 0, 0.25], ["Nd", "8h", 0.163, 0.663, 0], ["Co", "4b", 0, 0.5, 0.25], ["S", "4c", 0, 0, 0], ["S", "16l", 0.1464, 0.6464, 0.3647]], "relaxed_in": "r²SCAN", "starting_structure": "a measured one from the Crystallography Open Database"}, "values": {"band_gap_eV": 2.26, "gap_type": "direct", "valence_top_at": "zone-boundary point k = (0, 0, 1)", "conduction_bottom_at": "zone-boundary point k = (0, 0, 1)", "least_direct_gap_eV": 2.26}, "ground_state": {"method": "r²SCAN", "program": "our DFT code", "energy_above_hull_meV_per_atom": 5, "band_gap_eV": 1.08, "magnetic_order_without_4f_moments": "antiferromagnetic"}, "run_times": {"this_property": ["Our DFT code, HSE06 single point with band energies (18 atoms, 16 k-points, bands at 5 k-points, spin-polarised): 5.3 min on 16 vCPUs (AMD EPYC)."]}}